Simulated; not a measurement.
{"material": "amorphous Tb₀.₈Si₀.₂O₀.₉₇N₀.₄₂ on monolayer MoS₂", "family": "amorphous insulators on monolayer channels", "design": {"channel": "MoS2", "host": "Tb", "guest": "Si", "share": 0.2, "nitrogen": 0.3}, "what": "one periodic stack of amorphous Tb₀.₈Si₀.₂O₀.₉₇N₀.₄₂ and monolayer MoS₂, with two interfaces", "formula": "Mo12Tb40H8N22O51S24Si10", "method": "A stack is periodic, with one perfect trigonal prismatic sheet of 12 formula units between the two faces of a film of the insulator. The film was melted and quenched alone by the learned potential PET-MAD, with every mass set to 25 u, and four hydrogens on each face, which extra anions balance (two H₂O in an oxide). Restraints kept it within 21 Å, the anions apart, and each hydrogen on an anion near its face. That potential, with D3's dispersion, laid the sheet on the film and set the stack's height. Then r²SCAN+rVV10 relaxed its atoms for up to about eight steps at Γ, and r²SCAN at one other k-point lined up the sheet and the film's middle by the potentials at their atoms. The insulator's edges are medians over 6 cells of the glass alone, which PET-MAD quenched and r²SCAN relaxed. They are from PBE0 with 1/ε∞ of exact exchange, in one snapshot of PET-MAD's zero-point and 300 K vibrations. The sheet is cut from the 2H crystal, as r²SCAN+rVV10 relaxes that. Its edges are the free sheet's in HSE06, each moved as spin–orbit coupling moves r²SCAN's. The code is our DFT code, but for the crystal, the spin–orbit shifts and the glass's ε∞, which are VASP's.", "check_against_measurements": {"summary": "This method failed its check, against 20 barriers for holes by photoemission on MoS₂ and WS₂ of one or more layers. A change of insulator was 1.31 eV off (root mean square), where 0.5 was allowed and predicting no change gives 1.28. The values were 1.0 eV off, and the worst, one each of TiO₂ and ZnO, 2.5 eV. Three changes of channel on silica were 0.95 eV off, against 0.57. Six conduction edges by internal photoemission were from 0.4 eV too low to 1.4 eV too high. These figures are from before hydrogen was tethered to the anions in the melt. The channel's gap, which the barrier for electrons subtracts, is unchecked, as are the density, the permittivity and the bonds.", "properties": {}}, "known_limit": "Where our DFT code holds a lanthanide's 4f shell in the core, it uses pslibrary's PAW files with an added f projector. That projector was set by agreement with VASP, so a repeat in VASP isn't wholly independent.", "caveats": ["The barriers rest on the dipoles of the film's faces, which the potential and the assumed amount of hydrogen set, and the standard errors leave that out. The potential feels no long-range field, and nothing keeps a film unpolarised. So a stack's barriers are for the film's middle, between faces whose own can differ by 2 eV. An insulator that is grown on a sheet may meet it quite differently, and its screening of the sheet's gap isn't included.", "A stack has a gap if r²SCAN gives it over 0.3 eV at its one k-point. The others are averaged in, and the mean is unsound if they are the majority.", "The learned potential treated Tb as Y. DFT has Tb with its 4f shell in the core, so the edges leave out any 4f levels.", "By our own rule, a cell is partly crystallised if its cations' strongest Bragg peak is over half a perfect crystal's. Glassy ones have 0.15 to 0.4 of it, and some lie between.", "The hybrid's gaps of these glasses can miss those of real films by about 2 eV either way. Silica's is 9.9 eV against a measured 8.9 (Afanas'ev and Stesmans, 2000).", "The quick quench leaves defects in some films, such as molecules of water, or silicon with under four anions."], "this_stack": {"electron_barrier_ev": 3.02, "hole_barrier_ev": -0.934, "r2scan_gap_at_one_k_point_ev": 0.568}, "mean_of_all_stacks": {"electron_barrier_ev": null, "hole_barrier_ev": null, "percent_with_a_gap": 25.0}, "partly_crystallised": false, "strongest_bragg_peak_of_the_cations": 0.307, "closest_pair_across_without_hydrogen": {"atoms": "S–N", "angstrom": 2.86}, "hydrogens_on_no_anion": 0, "oxygens_with_two_or_more_hydrogens": 0, "silicons_with_under_four_anions": 0, "quench_ps": 13.8, "structure_from_learned_potential": {"lattice_angstrom": [[11.0, 0.0, 0.0], [-5.5, 9.526, 0.0], [0.0, 0.0, 24.986]], "sites_fractional": [["Mo", 0.1886, 0.6677, 0.0572], ["S", 0.8567, 0.3362, 0.9945], ["S", 0.8538, 0.3363, 0.1195], ["Mo", 0.3561, 0.0025, 0.0576], ["S", 0.0237, 0.6693, 0.9951], ["S", 0.0214, 0.6672, 0.1194], ["Mo", 0.1893, 0.1707, 0.0575], ["S", 0.8576, 0.8372, 0.9929], ["S", 0.8528, 0.8313, 0.1162], ["Mo", 0.3556, 0.5011, 0.0565], ["S", 0.0236, 0.1706, 0.995], ["S", 0.0215, 0.1679, 0.1198], ["Mo", 0.5232, 0.8358, 0.0563], ["S", 0.1866, 0.4995, 0.996], ["S", 0.1897, 0.5019, 0.1198], ["Mo", 0.5224, 0.3361, 0.0557], ["S", 0.1894, 0.0033, 0.9961], ["S", 0.1884, 0.0027, 0.1197], ["Mo", 0.688, 0.6684, 0.0537], ["S", 0.3548, 0.3351, 0.994], ["S", 0.3568, 0.3373, 0.1191], ["Mo", 0.8567, 0.0027, 0.0564], ["S", 0.5187, 0.6684, 0.9928], ["S", 0.5241, 0.669, 0.1178], ["Mo", 0.69, 0.1699, 0.0564], ["S", 0.3566, 0.8381, 0.9964], ["S", 0.3552, 0.8331, 0.1187], ["Mo", 0.8555, 0.5021, 0.056], ["S", 0.5217, 0.1678, 0.9941], ["S", 0.5236, 0.1691, 0.1183], ["Mo", 0.0218, 0.8343, 0.0568], ["S", 0.6888, 0.501, 0.9922], ["S", 0.6905, 0.5063, 0.1161], ["Mo", 0.0206, 0.3342, 0.058], ["S", 0.6915, 0.0041, 0.9943], ["S", 0.689, 0.003, 0.1188], ["Tb", 0.9498, 0.8813, 0.6612], ["O", 0.4389, 0.7645, 0.4168], ["N", 0.9032, 0.6336, 0.8645], ["Tb", 0.2738, 0.4885, 0.6008], ["Tb", 0.1281, 0.7493, 0.8275], ["O", 0.0166, 0.6793, 0.3401], ["Tb", 0.7524, 0.0536, 0.8643], ["Si", 0.4903, 0.9187, 0.7634], ["N", 0.5641, 0.3436, 0.2239], ["O", 0.3099, 0.8163, 0.3107], ["Tb", 0.8112, 0.0024, 0.3189], ["Tb", 0.247, 0.6051, 0.3464], ["Tb", 0.5282, 0.7163, 0.6896], ["O", 0.7846, 0.4015, 0.284], ["O", 0.7049, 0.1225, 0.3903], ["O", 0.6133, 0.3111, 0.5515], ["Tb", 0.274, 0.6664, 0.4852], ["O", 0.4994, 0.6725, 0.6051], ["N", 0.0564, 0.8753, 0.7624], ["O", 0.9399, 0.7767, 0.4139], ["O", 0.3515, 0.1918, 0.7885], ["O", 0.8355, 0.1836, 0.2775], ["O", 0.1422, 0.5777, 0.565], ["O", 0.7073, 0.8535, 0.3923], ["Tb", 0.9924, 0.6002, 0.2558], ["O", 0.2148, 0.0509, 0.6616], ["O", 0.4691, 0.9229, 0.6978], ["O", 0.0186, 0.2463, 0.4963], ["O", 0.2965, 0.4296, 0.3507], ["O", 0.2356, 0.5674, 0.6794], ["N", 0.7938, 0.627, 0.2464], ["Tb", 0.9058, 0.3311, 0.3422], ["O", 0.898, 0.772, 0.5858], ["O", 0.5711, 0.6102, 0.4364], ["Tb", 0.511, 0.4502, 0.8221], ["Si", 0.032, 0.8354, 0.3565], ["Tb", 0.4746, 0.9759, 0.3696], ["O", 0.3097, 0.4899, 0.5042], ["O", 0.6422, 0.8495, 0.4914], ["Tb", 0.1202, 0.0684, 0.8091], ["N", 0.4505, 0.4862, 0.723], ["O", 0.3237, 0.3074, 0.5768], ["Tb", 0.0811, 0.1303, 0.5546], ["O", 0.1922, 0.0031, 0.5492], ["Tb", 0.656, 0.1711, 0.6892], ["N", 0.8787, 0.0048, 0.5992], ["N", 0.8395, 0.9134, 0.2283], ["Tb", 0.2586, 0.4968, 0.7601], ["Si", 0.741, 0.4809, 0.5623], ["N", 0.7428, 0.7429, 0.6979], ["Tb", 0.2682, 0.0009, 0.2706], ["Tb", 0.8069, 0.7663, 0.7873], ["O", 0.785, 0.387, 0.4091], ["Tb", 0.8385, 0.0618, 0.455], ["O", 0.0559, 0.8339, 0.238], ["O", 0.3408, 0.9038, 0.7865], ["N", 0.7309, 0.1939, 0.4916], ["Tb", 0.3795, 0.1442, 0.5953], ["Tb", 0.3236, 0.2548, 0.7103], ["O", 0.1343, 0.2517, 0.7524], ["Tb", 0.6328, 0.1409, 0.2509], ["O", 0.6521, 0.5562, 0.5465], ["Tb", 0.3821, 0.4464, 0.2734], ["Tb", 0.8105, 0.4094, 0.8136], ["Si", 0.6803, 0.228, 0.4317], ["N", 0.3191, 0.4812, 0.8455], ["O", 0.0943, 0.5455, 0.7959], ["Tb", 0.9729, 0.5994, 0.4365], ["Tb", 0.7106, 0.7836, 0.5658], ["O", 0.4205, 0.9357, 0.2237], ["Tb", 0.7277, 0.6643, 0.3683], ["O", 0.8871, 0.0014, 0.8127], ["O", 0.2165, 0.9813, 0.8704], ["O", 0.9676, 0.1785, 0.3817], ["O", 0.8746, 0.5257, 0.5218], ["Tb", 0.2316, 0.8912, 0.7066], ["O", 0.4722, 0.7629, 0.7757], ["Tb", 0.4628, 0.0961, 0.8446], ["Si", 0.6438, 0.1677, 0.5502], ["O", 0.8013, 0.492, 0.6222], ["Si", 0.8753, 0.1461, 0.6253], ["Tb", 0.3959, 0.2434, 0.3619], ["O", 0.0786, 0.7338, 0.6562], ["N", 0.8989, 0.2736, 0.8487], ["N", 0.5733, 0.4671, 0.321], ["O", 0.8175, 0.0955, 0.687], ["O", 0.4875, 0.042, 0.5615], ["N", 0.1529, 0.7743, 0.4799], ["N", 0.2267, 0.68, 0.8905], ["O", 0.7189, 0.5334, 0.7756], ["Tb", 0.1613, 0.9767, 0.4582], ["Tb", 0.1161, 0.4488, 0.877], ["O", 0.3016, 0.2181, 0.2769], ["Tb", 0.1617, 0.3327, 0.427], ["O", 0.3951, 0.6647, 0.2621], ["N", 0.9075, 0.8518, 0.3201], ["Tb", 0.452, 0.4166, 0.5014], ["Si", 0.6788, 0.4658, 0.2714], ["Si", 0.8962, 0.8018, 0.2549], ["O", 0.5139, 0.1742, 0.4228], ["O", 0.5126, 0.2582, 0.6719], ["O", 0.9879, 0.0009, 0.4817], ["Tb", 0.9141, 0.2032, 0.7612], ["O", 0.6311, 0.678, 0.847], ["O", 0.5995, 0.3172, 0.8532], ["Tb", 0.4539, 0.7146, 0.8677], ["N", 0.197, 0.9761, 0.3624], ["N", 0.5883, 0.936, 0.2987], ["O", 0.4814, 0.1288, 0.3112], ["O", 0.0781, 0.4844, 0.2927], ["O", 0.5314, 0.9487, 0.8829], ["Si", 0.4357, 0.8305, 0.2675], ["Tb", 0.9516, 0.364, 0.5409], ["N", 0.8429, 0.3596, 0.7256], ["N", 0.0365, 0.3007, 0.6151], ["N", 0.1203, 0.5169, 0.4213], ["Tb", 0.0747, 0.753, 0.5641], ["Tb", 0.0077, 0.5023, 0.667], ["O", 0.3065, 0.2464, 0.4447], ["Si", 0.5821, 0.7641, 0.436], ["Tb", 0.6682, 0.5036, 0.693], ["N", 0.6308, 0.0726, 0.783], ["N", 0.7592, 0.197, 0.6002], ["H", 0.9117, 0.9976, 0.2071], ["H", 0.7519, 0.8667, 0.2054], ["H", 0.4615, 0.2817, 0.2358], ["H", 0.5718, 0.3688, 0.1847], ["H", 0.808, 0.6243, 0.873], ["H", 0.9414, 0.6379, 0.9023], ["H", 0.2379, 0.7396, 0.923], ["H", 0.199, 0.9768, 0.9085]]}, "structure_after_r2scan": {"lattice_angstrom": [[11.0, 0.0, 0.0], [-5.5, 9.526, 0.0], [0.0, 0.0, 24.986]], "sites_fractional": [["Mo", 0.2271, 0.6388, 0.0573], ["S", 0.8957, 0.3084, 0.992], ["S", 0.8925, 0.3041, 0.1178], ["Mo", 0.3962, 0.9712, 0.0566], ["S", 0.0619, 0.6384, 0.9942], ["S", 0.0591, 0.6372, 0.1206], ["Mo", 0.2264, 0.1389, 0.0552], ["S", 0.8966, 0.8056, 0.9923], ["S", 0.8919, 0.8045, 0.117], ["Mo", 0.3933, 0.4724, 0.0542], ["S", 0.0612, 0.1395, 0.9918], ["S", 0.0594, 0.1375, 0.1178], ["Mo", 0.5599, 0.8045, 0.0547], ["S", 0.2253, 0.4741, 0.9929], ["S", 0.2276, 0.4699, 0.1185], ["Mo", 0.5604, 0.306, 0.0547], ["S", 0.2275, 0.9694, 0.9953], ["S", 0.2286, 0.9732, 0.1187], ["Mo", 0.7274, 0.6392, 0.054], ["S", 0.393, 0.3048, 0.9917], ["S", 0.3915, 0.3059, 0.1164], ["Mo", 0.8948, 0.9723, 0.0543], ["S", 0.5592, 0.6381, 0.9912], ["S", 0.5607, 0.638, 0.1171], ["Mo", 0.7274, 0.1405, 0.0537], ["S", 0.3922, 0.8031, 0.9941], ["S", 0.3966, 0.8046, 0.1189], ["Mo", 0.8942, 0.4724, 0.056], ["S", 0.5583, 0.1384, 0.9922], ["S", 0.5637, 0.1407, 0.1177], ["Mo", 0.0597, 0.8034, 0.0569], ["S", 0.7281, 0.4717, 0.9917], ["S", 0.728, 0.4745, 0.1165], ["Mo", 0.0597, 0.3046, 0.0555], ["S", 0.7279, 0.9726, 0.9911], ["S", 0.7268, 0.9742, 0.1156], ["Tb", 0.9399, 0.8925, 0.6596], ["O", 0.4232, 0.764, 0.4146], ["N", 0.8957, 0.6545, 0.8673], ["Tb", 0.2638, 0.4968, 0.6024], ["Tb", 0.1224, 0.7729, 0.8315], ["O", 0.0085, 0.6824, 0.3404], ["Tb", 0.7445, 0.0702, 0.8646], ["Si", 0.4837, 0.9357, 0.7655], ["N", 0.557, 0.3355, 0.2226], ["O", 0.2946, 0.818, 0.3076], ["Tb", 0.7964, 0.9996, 0.3182], ["Tb", 0.2363, 0.6099, 0.348], ["Tb", 0.5196, 0.7334, 0.6909], ["O", 0.7761, 0.4058, 0.2845], ["O", 0.6894, 0.1275, 0.3895], ["O", 0.6011, 0.3184, 0.5518], ["Tb", 0.2651, 0.6737, 0.4866], ["O", 0.4885, 0.6837, 0.6065], ["N", 0.052, 0.8916, 0.7675], ["O", 0.9338, 0.7868, 0.413], ["O", 0.3467, 0.2125, 0.7912], ["O", 0.8247, 0.1844, 0.2767], ["O", 0.1296, 0.5854, 0.5668], ["O", 0.6926, 0.85, 0.3913], ["Tb", 0.9871, 0.6035, 0.257], ["O", 0.203, 0.0588, 0.6635], ["O", 0.4624, 0.9387, 0.7], ["O", 0.0004, 0.2466, 0.4961], ["O", 0.2878, 0.4334, 0.3514], ["O", 0.2253, 0.5837, 0.6814], ["N", 0.7824, 0.6228, 0.24], ["Tb", 0.8918, 0.3311, 0.343], ["O", 0.882, 0.7763, 0.586], ["O", 0.553, 0.609, 0.4366], ["Tb", 0.505, 0.4637, 0.8214], ["Si", 0.0201, 0.839, 0.3546], ["Tb", 0.4579, 0.9784, 0.3695], ["O", 0.291, 0.4895, 0.5066], ["O", 0.6212, 0.8505, 0.4899], ["Tb", 0.1139, 0.0886, 0.8127], ["N", 0.4398, 0.501, 0.7243], ["O", 0.3127, 0.3141, 0.5785], ["Tb", 0.069, 0.1368, 0.5541], ["O", 0.1781, 0.0071, 0.55], ["Tb", 0.6486, 0.1872, 0.6889], ["N", 0.8666, 0.0127, 0.5995], ["N", 0.8204, 0.9049, 0.2249], ["Tb", 0.2461, 0.5085, 0.7614], ["Si", 0.7283, 0.4884, 0.5625], ["N", 0.7339, 0.7579, 0.7], ["Tb", 0.2556, 0.0045, 0.2684], ["Tb", 0.8034, 0.782, 0.7882], ["O", 0.7675, 0.3928, 0.4082], ["Tb", 0.8204, 0.063, 0.455], ["O", 0.0428, 0.8354, 0.2352], ["O", 0.335, 0.9201, 0.7893], ["N", 0.7165, 0.2004, 0.491], ["Tb", 0.3668, 0.1499, 0.5966], ["Tb", 0.3137, 0.2664, 0.7112], ["O", 0.127, 0.2675, 0.7548], ["Tb", 0.6203, 0.143, 0.2515], ["O", 0.6372, 0.5625, 0.5483], ["Tb", 0.3684, 0.4517, 0.2733], ["Tb", 0.8119, 0.4308, 0.814], ["Si", 0.6644, 0.233, 0.4312], ["N", 0.3119, 0.4997, 0.8485], ["O", 0.0869, 0.5675, 0.8032], ["Tb", 0.9627, 0.6052, 0.4365], ["Tb", 0.6968, 0.7925, 0.5652], ["O", 0.4095, 0.9381, 0.2205], ["Tb", 0.7149, 0.6583, 0.3708], ["O", 0.8784, 0.0158, 0.814], ["O", 0.2143, 0.0051, 0.8737], ["O", 0.9516, 0.1772, 0.3816], ["O", 0.8619, 0.5343, 0.5216], ["Tb", 0.2199, 0.8992, 0.7082], ["O", 0.4671, 0.7807, 0.7787], ["Tb", 0.459, 0.1166, 0.846], ["Si", 0.6322, 0.1759, 0.5503], ["O", 0.7894, 0.4982, 0.6224], ["Si", 0.8639, 0.1545, 0.6256], ["Tb", 0.3797, 0.2459, 0.3611], ["O", 0.0632, 0.7452, 0.6574], ["N", 0.896, 0.2909, 0.8525], ["N", 0.5627, 0.4721, 0.3178], ["O", 0.8043, 0.1032, 0.6873], ["O", 0.4768, 0.0488, 0.562], ["N", 0.1436, 0.7806, 0.4793], ["N", 0.227, 0.7078, 0.8988], ["O", 0.7103, 0.5463, 0.7756], ["Tb", 0.1456, 0.9806, 0.4573], ["Tb", 0.1122, 0.4747, 0.8802], ["O", 0.2896, 0.2231, 0.2732], ["Tb", 0.1461, 0.3329, 0.4276], ["O", 0.3827, 0.6686, 0.2577], ["N", 0.8893, 0.8429, 0.3174], ["Tb", 0.4369, 0.4184, 0.5024], ["Si", 0.6688, 0.4666, 0.2691], ["Si", 0.8808, 0.7967, 0.2519], ["O", 0.4975, 0.178, 0.4221], ["O", 0.5024, 0.2715, 0.6735], ["O", 0.9689, 0.9998, 0.4829], ["Tb", 0.9035, 0.2108, 0.761], ["O", 0.6273, 0.6923, 0.8499], ["O", 0.5985, 0.3372, 0.8549], ["Tb", 0.4554, 0.7323, 0.8679], ["N", 0.1839, 0.9821, 0.3592], ["N", 0.5724, 0.9375, 0.2985], ["O", 0.4678, 0.1326, 0.3108], ["O", 0.0691, 0.4832, 0.2937], ["O", 0.5222, 0.9692, 0.89], ["Si", 0.4222, 0.8328, 0.2655], ["Tb", 0.9403, 0.3713, 0.5406], ["N", 0.8406, 0.3719, 0.7272], ["N", 0.0251, 0.3092, 0.6163], ["N", 0.1083, 0.5197, 0.4229], ["Tb", 0.0624, 0.761, 0.5643], ["Tb", 0.9965, 0.5118, 0.6643], ["O", 0.2904, 0.2467, 0.4455], ["Si", 0.5658, 0.7638, 0.4345], ["Tb", 0.6584, 0.5204, 0.6925], ["N", 0.6244, 0.0876, 0.7865], ["N", 0.7489, 0.2066, 0.6001], ["H", 0.8892, 0.9914, 0.2039], ["H", 0.7298, 0.8554, 0.2037], ["H", 0.4523, 0.2844, 0.233], ["H", 0.5698, 0.3657, 0.184], ["H", 0.7992, 0.6416, 0.8762], ["H", 0.9357, 0.6587, 0.9047], ["H", 0.2769, 0.8079, 0.9138], ["H", 0.1995, 0.9952, 0.912]]}, "definitions": "The barrier for holes is the channel's valence edge less the insulator's, and that for electrons is the insulator's conduction edge less the channel's. By our own rule, the glass's valence edge passes over one filled level for every 20 anions, which in oxides usually puts it 0.2 to 0.7 eV under the highest, and with nitrogen can put it further. Its conduction edge passes over up to as many empty levels that are spread over fewer than ten atoms.", "notes_on_the_results": {"why_null": "Most of this design's stacks have no gap, so charge can cross their interfaces and pin the line-up. The mean barriers are left null, as are those of each stack with no gap."}, "run_times": ["r²SCAN and HSE06 on the channel in our DFT code, 2 runs (3 to 12 atoms): 8 to 30 s each on 16 vCPUs (AMD EPYC, Intel Xeon).", "melt, quench and vibrations of the glass with PET-MAD, 6 runs (103 atoms): 1,959 to 2,384 s each on 4 vCPUs (AMD EPYC).", "r²SCAN relaxation of the glass in our DFT code, 6 runs (103 atoms): 159 to 910 s each on 16 vCPUs (AMD EPYC, Intel Xeon).", "levels of the glass in our DFT code, once with HSE06 and twice with dielectric-dependent PBE0, 6 runs (103 atoms): 219 to 368 s each on 16 vCPUs (AMD EPYC).", "melt and quench of the film with PET-MAD, 16 runs (131 atoms): 889 to 2,569 s each on 4 vCPUs (AMD EPYC, Intel Xeon).", "relaxation of the sheet on the film with PET-MAD and D3, 16 runs (167 atoms): 389 to 765 s each on 4 vCPUs (AMD EPYC).", "r²SCAN+rVV10 relaxation of the stack in our DFT code, 16 runs (167 atoms): 89 to 169 s each on 16 vCPUs (AMD EPYC, Intel Xeon)."]}